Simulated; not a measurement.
{"material": "amorphous Ta₁O₂.₁₄N₀.₂₄ on monolayer WSe₂", "family": "amorphous insulators on monolayer channels", "design": {"channel": "WSe2", "host": "Ta", "guest": null, "share": 0.4, "nitrogen": 0.1}, "what": "band alignment of amorphous Ta₁O₂.₁₄N₀.₂₄ and monolayer WSe₂, as the mean of 16 stacks", "method": "A stack is periodic, with one perfect trigonal prismatic sheet of 12 formula units between the two faces of a film of the insulator. The film was melted and quenched alone by the learned potential PET-MAD, with every mass set to 25 u, and four hydrogens on each face, which extra anions balance (two H₂O in an oxide). Restraints kept it within 21 Å, the anions apart, and each hydrogen on an anion near its face. That potential, with D3's dispersion, laid the sheet on the film and set the stack's height. Then r²SCAN+rVV10 relaxed its atoms for up to about eight steps at Γ, and r²SCAN at one other k-point lined up the sheet and the film's middle by the potentials at their atoms. The insulator's edges are medians over 6 cells of the glass alone, which PET-MAD quenched and r²SCAN relaxed. They are from PBE0 with 1/ε∞ of exact exchange, in one snapshot of PET-MAD's zero-point and 300 K vibrations. The sheet is cut from the 2H crystal, as r²SCAN+rVV10 relaxes that. Its edges are the free sheet's in HSE06, each moved as spin–orbit coupling moves r²SCAN's. The code is our DFT code, but for the crystal, the spin–orbit shifts and the glass's ε∞, which are VASP's. The optical permittivity is from r²SCAN in VASP.", "check_against_measurements": {"summary": "This method failed its check, against 20 barriers for holes by photoemission on MoS₂ and WS₂ of one or more layers. A change of insulator was 1.31 eV off (root mean square), where 0.5 was allowed and predicting no change gives 1.28. The values were 1.0 eV off, and the worst, one each of TiO₂ and ZnO, 2.5 eV. Three changes of channel on silica were 0.95 eV off, against 0.57. Six conduction edges by internal photoemission were from 0.4 eV too low to 1.4 eV too high. These figures are from before hydrogen was tethered to the anions in the melt. The channel's gap, which the barrier for electrons subtracts, is unchecked, as are the density, the permittivity and the bonds.", "properties": {}}, "caveats": ["The barriers rest on the dipoles of the film's faces, which the potential and the assumed amount of hydrogen set, and the standard errors leave that out. The potential feels no long-range field, and nothing keeps a film unpolarised. So a stack's barriers are for the film's middle, between faces whose own can differ by 2 eV. An insulator that is grown on a sheet may meet it quite differently, and its screening of the sheet's gap isn't included.", "A stack has a gap if r²SCAN gives it over 0.3 eV at its one k-point. The others are averaged in, and the mean is unsound if they are the majority.", "By our own rule, a cell is partly crystallised if its cations' strongest Bragg peak is over half a perfect crystal's. Glassy ones have 0.15 to 0.4 of it, and some lie between.", "The hybrid's gaps of these glasses can miss those of real films by about 2 eV either way. Silica's is 9.9 eV against a measured 8.9 (Afanas'ev and Stesmans, 2000).", "The quick quench leaves defects in some films, such as molecules of water, or silicon with under four anions."], "percent_of_stacks_with_a_gap": 93.75, "channel_gap_ev": 1.763, "values": {"electron_barrier_ev": 0.1, "hole_barrier_ev": 2.92, "insulator_gap_ev": 4.783, "density_g_cm3": 7.272, "optical_permittivity": 4.329}, "standard_errors_of_sampling": {"electron_barrier_ev": 0.081, "hole_barrier_ev": 0.108, "insulator_gap_ev": 0.091, "density_g_cm3": 0.101, "optical_permittivity": 0.048}, "standard_deviation_between_stacks_ev": 0.237, "with_the_glass_edges_from": {"r2scan": {"electron_barrier_ev": -0.542, "hole_barrier_ev": 2.098}, "hse06": {"electron_barrier_ev": -0.178, "hole_barrier_ev": 2.603}, "dielectric_dependent_pbe0_at_rest": {"electron_barrier_ev": 0.142, "hole_barrier_ev": 2.905}}, "partly_crystallised_but_counted_with_the_rest": {"stacks": "0 of 16", "cells_of_the_glass": "0 of 6"}, "estimate_for_four_sheets": {"how": "No such stack was calculated. Four free sheets' edges are placed by the potentials at their outermost sheet's atoms, in the monolayer's line-up. They are from a 6×6 k-mesh, which can widen the gap by about 0.1 eV.", "electron_barrier_ev": 0.216, "hole_barrier_ev": 2.977, "channel_gap_ev": 1.59}, "definitions": "The barrier for holes is the channel's valence edge less the insulator's, and that for electrons is the insulator's conduction edge less the channel's. By our own rule, the glass's valence edge passes over one filled level for every 20 anions, which in oxides usually puts it 0.2 to 0.7 eV under the highest, and with nitrogen can put it further. Its conduction edge passes over up to as many empty levels that are spread over fewer than ten atoms.", "run_times": ["r²SCAN and HSE06 on the channel in our DFT code, 2 runs (3 to 12 atoms): 24 to 45 s each on 16 vCPUs (AMD EPYC, Intel Xeon).", "melt, quench and vibrations of the glass with PET-MAD, 6 runs (98 atoms): 808 to 2,066 s each on 4 vCPUs (AMD EPYC, Intel Xeon).", "r²SCAN relaxation of the glass in our DFT code, 6 runs (98 atoms): 106 to 384 s each on 16 vCPUs (AMD EPYC).", "levels of the glass in our DFT code, once with HSE06 and twice with dielectric-dependent PBE0, 6 runs (98 atoms): 179 to 394 s each on 16 vCPUs (AMD EPYC).", "melt and quench of the film with PET-MAD, 16 runs (130 atoms): 721 to 2,483 s each on 4 vCPUs (AMD EPYC, Intel Xeon).", "relaxation of the sheet on the film with PET-MAD and D3, 16 runs (166 atoms): 182 to 641 s each on 4 vCPUs (AMD EPYC, Intel Xeon).", "r²SCAN+rVV10 relaxation of the stack in our DFT code, 16 runs (166 atoms): 84 to 147 s each on 16 vCPUs (AMD EPYC, Intel Xeon)."]}